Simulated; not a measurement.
{"formula": "La2Ti3O9", "space_group": "P-1", "property": "band gap under pressure", "method": {"name": "r²SCAN, from cells of slightly less and more volume with the shape and atoms relaxed, at 0 K", "program": "dft", "known_error": "In our tests of r²SCAN on nine mostly stiff crystals without moments, the gap's dE/d ln V was on average 1.0 eV from the measured one and its dE/dP 7 meV per GPa, though a soft crystal's error per GPa can be many times that."}, "notes": ["The remaining notes are on the crystal's structure and ground state.", "In a wide-gap oxide of Ti, V, Nb, Ta, Mo or W, the gap in r²SCAN is typically 0 to 15% below the measured edge of absorption, by our tests."], "caution": "Some of these results are doubtful; see the notes after them.", "values": {"gap_slope_with_pressure_meV_per_GPa": null, "gap_slope_with_log_volume_eV": null, "least_direct_gap_slope_with_log_volume_eV": null, "hydrostatic_bulk_modulus_GPa": 127}, "structure": {"cell": {"a": 5.839, "b": 7.977, "c": 8.857, "alpha": 108.43, "beta": 107.51, "gamma": 90.93}, "sites": [["La", "2i", 0.1205, 0.1925, 0.2148], ["La", "2i", 0.1936, 0.8172, 0.4193], ["Ti", "2i", 0.2378, 0.5217, 0.0058], ["Ti", "2i", 0.3432, 0.4946, 0.6567], ["Ti", "2i", 0.4239, 0.078, 0.8504], ["O", "2i", -0.0051, 0.3297, 0.9444], ["O", "2i", 0.119, 0.0054, 0.6908], ["O", "2i", 0.1448, 0.3072, 0.4989], ["O", "2i", 0.1576, 0.5658, 0.7954], ["O", "2i", 0.2861, 0.996, 0.0019], ["O", "2i", 0.3454, 0.5406, 0.2394], ["O", "2i", 0.4218, 0.9757, 0.3115], ["O", "2i", 0.4223, 0.6769, 0.6015], ["O", "2i", 0.4448, 0.3242, 0.9322]], "relaxed_in": "r²SCAN", "starting_structure": "a calculated one from the Alexandria database"}, "ground_state": {"method": "r²SCAN", "program": "dft", "energy_above_hull_meV_per_atom": 46, "band_gap_eV": 3.07, "magnetic_order": "none"}, "notes_on_the_results": {"notes": ["With 2% less and more volume (steps of 0.02 in ln V), and the shape and atoms relaxed, the pressure changes by +2.67 and −2.43 GPa, which is a bulk modulus of 127 GPa. Each 1% of volume changes a by 0.15%, b by 0.54% and c by 0.35%, and the angles too.", "The r²SCAN gap changes by −28 meV when squeezed and by +39 meV when stretched. Those make no single slope. The squeezed side alone gives a dE/d ln V of 1.41 eV and the stretched side 1.93, and neither counts as a result.", "The least direct gap changes by −33 meV when squeezed and by +46 meV when stretched. Those make no single slope. The squeezed side alone gives a dE/d ln V of 1.64 eV and the stretched side 2.30, and neither counts as a result.", "The remaining notes are on the crystal's structure and ground state.", "Another structure of this formula, one from the Materials Project in space group C2, lies 16 meV per atom below the crystal."]}, "run_times": {"this_property": ["r²SCAN relaxation in a fixed cell, 11 runs (28 atoms, 112 k-points): from 40 s (5 steps) to 85 s (7 steps) on 16 vCPUs (AMD EPYC), summing to 12 min.", "r²SCAN single point with band energies, 3 runs (28 atoms, 36 k-points): from 15 s (bands at 52 k-points) to 23 s (bands at 77 k-points) on 16 vCPUs (AMD EPYC), summing to 57 s.", "Together these used 3.5 vCPU-hours."]}}